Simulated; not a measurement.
{"formula": "C14H16N8O4Pt", "space_group": "P-1", "property": "spin–orbit splittings at the band edges", "method": {"name": "r²SCAN with spin–orbit coupling", "program": "dft", "known_error": "In our tests on 11 semiconductors with no atom heavier than tellurium, r²SCAN's split-off energies were typically 5% under the measured ones (in Carrier and Wei, arXiv:cond-mat/0403409), while its gaps are usually too narrow, and its spin splittings have had only one test against measurement (Sakano et al., arXiv:1205.3005)."}, "notes": ["The bands, and so the gap, were made self-consistent with spin–orbit coupling, with no atom moved.", "The crystal has an inversion, which with time reversal keeps every level twofold, so no band's spins are split.", "Coordinates of k are in the reciprocal axes of the conventional cell.", "The remaining notes are on the crystal's structure and ground state.", "r²SCAN makes azides too stable beside N₂. So an azide can seem stable though the real one would release energy by giving off N₂.", "In a crystal of molecules, the gap in r²SCAN+rVV10 was typically 35 to 45% narrower than by G₀W₀ in our tests."], "structure": {"cell": {"a": 6.967, "b": 7.983, "c": 8.517, "alpha": 91.41, "beta": 112.32, "gamma": 101.31}, "sites": [["Pt", "1a", 0, 0, 0], ["C", "2i", 0.0172, 0.7001, 0.1918], ["C", "2i", 0.0507, 0.4337, 0.7281], ["C", "2i", 0.2587, 0.4664, 0.7397], ["C", "2i", 0.3183, 0.2161, 0.3102], ["C", "2i", 0.3179, 0.2356, 0.912], ["C", "2i", 0.3948, 0.367, 0.8348], ["C", "2i", 0.475, 0.2191, 0.4907], ["O", "2i", 0.2419, 0.0587, 0.232], ["O", "2i", 0.2709, 0.346, 0.2477], ["N", "2i", 0.1144, 0.2025, 0.896], ["N", "2i", 0.1349, 0.8426, 0.6447], ["N", "2i", 0.1549, 0.8543, 0.7849], ["N", "2i", 0.1852, 0.8616, 0.9348], ["H", "2i", 0.0597, 0.4893, 0.3399], ["H", "2i", 0.1772, 0.7327, 0.1964], ["H", "2i", 0.3159, 0.5694, 0.6772], ["H", "2i", 0.3956, 0.1422, 0.5621], ["H", "2i", 0.4166, 0.1537, 0.9869], ["H", "2i", 0.3953, 0.8387, 0.5085], ["H", "2i", 0.4401, 0.6074, 0.149], ["H", "2i", 0.4633, 0.6488, 0.4492]], "relaxed_in": "r²SCAN+rVV10", "starting_structure": "a measured one from the Crystallography Open Database"}, "values": {"r²SCAN_gap_without_the_coupling_eV": 2.39, "r²SCAN_gap_with_the_coupling_eV": 2.42, "valence_top_at": "zone-boundary point k = (0.5, 0, 0)", "conduction_bottom_at": "zone-boundary point k = (0.5, 0, 0)", "valence_spin_splitting_meV": 0, "valence_spin_splitting_coefficient_α_eV_Å": 0, "conduction_spin_splitting_meV": 0, "conduction_spin_splitting_coefficient_α_eV_Å": 0}, "ground_state": {"method": "r²SCAN+rVV10", "program": "dft", "energy_above_hull_meV_per_atom": 305, "magnetic_order": "none"}, "notes_on_the_results": {"notes": ["Without the coupling, neither edge is a threefold level that lies clear of the other bands, so no split-off energy is given."]}, "run_times": {"this_property": ["r²SCAN single point, 2 runs (43 atoms): 11 s (96 k-points) and 16 s (24 k-points) on 16 vCPUs.", "r²SCAN single point with band energies, 2 runs (43 atoms, 24 k-points): 11 s (bands at 38 k-points) and 13 s (bands at 117 k-points) on 16 vCPUs (AMD EPYC).", "r²SCAN+SOC single point with band energies (43 atoms, 24 k-points, with a search for the band edges over many further k-points): 15 s on 16 vCPUs (AMD EPYC).", "Together these used 18 vCPU-minutes."]}}